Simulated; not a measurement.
{"series": "Pairs of In on a site of Zn with a defect on a site of Zn in zinc-blende ZnSe, at the charge 0", "what_changes": "the partner", "about": "These values are gathered from the members' own records, and the series may have further members that aren't given here. A pair of members is compared in the methods that have both. The methods disagree on it if two put it in opposite orders, each by more than any stated margin, and it's otherwise too close to tell if one is within that margin. Signs are counted likewise. A percentage is null where the mean size is within the margin. Agreement between methods doesn't show that they're right.", "quantities": [{"quantity": "the relaxation volume, in Å³", "methods_and_checks": ["Plane-wave PAW DFT, from supercells' stresses, with each method on its own lattice. Against measurements, and as a share of their mean size, HSE06 missed the volumes of 12 dopants in Si, Ge, GaAs and diamond by 20% on average, the pressure shifts of 16 levels in Si, Ge, GaAs and InP by 19%, and the traceless dipoles of 6 defects in Si and diamond by 26%, with every clear sign right. Most of those levels' shifts are largely the band's own. No other host was checked, and so no oxide or nitride."], "members": [{"member": "Li on a site of Zn", "HSE06": 11.0, "DD-r²SCAN": 11.5, "r²SCAN": 12.1}, {"member": "a vacancy of Zn", "HSE06": 2.4, "DD-r²SCAN": 2.0, "HSEsol": -0.9}], "agreement": {"margin": 0.7, "all methods": {"on_each_member's_sign": {"agree": 1, "disagree": 1}, "on_each_pair's_order": {"agree": 1, "disagree": 0}}, "DD-r²SCAN against HSE06": {"on_each_member's_sign": {"agree": 2, "disagree": 0}, "on_each_pair's_order": {"agree": 1, "disagree": 0}, "mean_difference": 0.05, "mean_absolute_difference_as_percent_of_the_mean_size": 6.7, "mean_absolute_difference_in_changes_between_members_as_percent_of_their_mean_size": 10.5}}}]}